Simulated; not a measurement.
{"material": "amorphous SiO₂/largely crystalline HfO₂ with an oxide layer of 50% B and 50% In", "family": "dipole layers between amorphous silica and largely crystalline hafnia", "design": {"dopant": "B", "codopant": "In", "share": 50}, "added_cations_1e14_per_cm2": {"B": 3.63, "In": 3.63}, "method": "Learned potentials made this structure. NEP89 quenched the two films, and PET-MAD relaxed them, and then, with every mass set to 25 u, melted the middle of the stack at 5000 K, held it at 3200 K for 4.5 ps, cooled it to 1400 K in 9 ps and then to 100 K, and relaxed it. r²SCAN at 500 eV (PAW, Γ point, dipole correction) then relaxed it for up to 12 steps, towards 0.12 eV/Å. Atoms tagged 0 stayed where the potentials put them, and those tagged 2 moved as one body. The undoped stacks' and crystalline oxides' values were calculated beforehand in the DFT code, with the same PAW files. A threshold shift is the vacuum step of a blank, which is the same stack with a layer of HfO₂, less this stack's.", "check_against_measurements": "This method missed its check: for six elements, differences between mean shifts were 0.32 V off, where 0.25 was allowed and predicting no change gives 0.44. That supports a large change's direction, and not its size. The other quantities are unchecked. No measured shift was compared for B. No measured shift was compared for In.", "limits": "There is no silicon channel, gate metal or fixed charge, and the layer was put at the interface by hand. The potentials have no explicit long-range electrostatics. PET-MAD's energies favour large dipoles more than r²SCAN's do, so it probably exaggerates differences between layers. The slab's free faces can set its gap. The melt's height is fixed by an assumed volume for each oxide, which the added thickness mostly repeats.", "note": "This is one small glass. Its step scatters from glass to glass by 0.6 to 1.2 V, depending on the layer, so only the mean of many is a prediction. A state's shares are as the DFT code divides it among the atoms, and another division would give other shares.", "zero_of_the_shifts": "The blank only adds HfO₂ to HfO₂, which should shift nothing, yet its vacuum step lies 0.26 ± 0.05 V from that of the stack with no layer, for an unknown cause. So the zero of these shifts is unsure by about that much, and those from the blank were mostly more negative than the measured ones. This layer's mean shift is negative from the blank and positive from the stack with no layer, so the calculation doesn't show which way it moves a threshold.", "threshold_shift_of_all_cells_V": {"mean": -0.071, "standard_error": 0.074, "cells": 126, "mean_from_the_stack_with_no_layer": 0.189}, "r2SCAN": {"vacuum_step_hafnia_less_silica_eV": -1.7, "slab_gap_eV": 2.11, "highest_filled_state_shares": {"O": 0.95, "Si": 0.04, "Hf": 0.0, "In": 0.01, "B": 0.0}, "lowest_empty_state_shares": {"O": 0.41, "Si": 0.04, "Hf": 0.0, "In": 0.56, "B": 0.0}, "threshold_shift_V": 0.433, "largest_force_left_eV_per_angstrom": 0.081, "dopants": {"B": {"effective_coordination_number": 2.98, "oxygen_bond_angstrom": 1.368, "share_of_its_oxygens_on_Si": 0.55, "share_of_its_oxygens_on_Hf": 0.27}, "In": {"effective_coordination_number": 3.76, "oxygen_bond_angstrom": 2.069, "share_of_its_oxygens_on_Si": 0.73, "share_of_its_oxygens_on_Hf": 0.27}}, "Si_O_Si_bridges": 37, "oxygens_on_one_Si": 23, "O_O_bonds": 0}, "structure_from_the_learned_potentials": {"cell_angstrom": [10.5, 10.5, 29.0], "elements": "O O Si O O O O O O Si Si O Si Si Si O O O Si O O O Si O O O Si Si O O Si O O O Si O Si O O Si O O O O O Si O Si O Si Si O O Si Si Si O O O O O Si O O O O Si Si O O O O Hf O O Hf Hf O O Hf O O O Hf O O O O O O O O O Hf O O O Hf Hf O O Hf O Hf O O Hf O Hf O Hf O O O Hf O Hf Hf O O O O O Hf Hf O Hf Hf Hf Hf O O O O O O Hf O O O O Hf O O O O O O O O In In O O In In O O B O O B B B", "tags": "01111011100000101111101111100001011011100010001001100011011011101101010121122121111122211211222211222111122221212111122222112112111111221122222211111111111111111111", "positions_angstrom": [[4.499, 5.243, 8.116], [1.943, 2.404, 9.687], [1.396, 5.01, 15.285], [4.615, 6.188, 14.632], [5.644, 8.874, 11.495], [5.368, 9.921, 7.946], [10.399, 2.192, 17.642], [8.146, 3.746, 11.512], [9.807, 7.977, 9.122], [0.792, 3.009, 8.767], [7.914, 2.068, 6.492], [8.447, 5.785, 8.626], [2.76, 0.124, 5.752], [0.438, 2.083, 5.982], [8.962, 6.758, 9.787], [2.792, 8.955, 5.339], [9.664, 0.948, 15.258], [10.1, 0.331, 10.43], [0.072, 7.037, 16.113], [6.111, 4.881, 10.291], [0.163, 8.38, 15.162], [0.823, 3.657, 5.597], [7.191, 8.862, 10.956], [5.548, 1.315, 9.862], [10.106, 0.606, 13.004], [5.604, 2.854, 11.988], [1.441, 3.235, 12.985], [3.788, 9.513, 8.14], [1.086, 4.467, 8.048], [6.609, 2.054, 5.487], [2.963, 7.455, 6.17], [7.255, 9.797, 9.627], [4.731, 3.863, 5.862], [3.572, 4.505, 10.466], [4.639, 5.428, 9.751], [4.02, 1.155, 5.334], [9.22, 1.581, 16.651], [7.127, 5.736, 15.34], [8.409, 9.389, 11.952], [8.201, 5.135, 7.169], [9.337, 1.757, 5.739], [6.716, 5.608, 6.6], [0.303, 3.57, 11.916], [8.079, 3.522, 7.197], [2.84, 0.066, 7.371], [6.01, 0.874, 8.362], [9.772, 5.716, 10.758], [5.057, 2.26, 6.02], [9.622, 5.495, 6.399], [9.631, 4.09, 10.929], [6.571, 4.133, 11.661], [3.342, 8.028, 7.647], [1.396, 0.926, 5.292], [5.08, 5.308, 6.587], [4.192, 8.413, 10.846], [5.845, 5.198, 14.492], [7.493, 1.018, 7.683], [4.462, 6.991, 10.148], [1.766, 4.636, 13.766], [1.676, 6.366, 6.186], [1.879, 6.536, 15.701], [7.554, 6.386, 16.715], [9.882, 3.258, 9.554], [4.261, 6.503, 5.789], [3.604, 9.478, 9.757], [8.173, 2.843, 16.61], [0.707, 5.04, 6.536], [9.918, 10.039, 11.825], [0.707, 1.94, 7.564], [2.835, 2.507, 12.534], [5.08, 1.998, 7.633], [3.757, 7.669, 17.873], [9.069, 4.72, 22.169], [3.706, 10.191, 18.163], [5.828, 0.939, 16.499], [3.818, 2.133, 23.274], [7.318, 2.134, 23.276], [4.134, 2.482, 18.125], [5.567, 6.082, 23.65], [2.088, 8.911, 18.311], [2.211, 9.099, 16.171], [5.455, 7.65, 19.847], [8.953, 4.97, 20.088], [9.189, 8.945, 18.174], [0.314, 8.856, 21.893], [9.07, 3.277, 23.698], [3.817, 8.855, 21.89], [5.459, 3.673, 15.14], [5.213, 9.213, 16.079], [3.822, 6.134, 21.691], [6.873, 2.559, 18.79], [0.289, 4.698, 18.298], [7.312, 8.854, 21.892], [9.062, 9.968, 22.176], [7.316, 6.135, 21.691], [9.063, 0.834, 23.649], [3.769, 5.08, 17.999], [0.301, 6.246, 19.583], [5.565, 9.972, 22.179], [7.322, 3.605, 21.883], [2.067, 3.275, 23.692], [0.295, 1.029, 19.524], [5.527, 0.1, 19.918], [5.874, 2.766, 17.092], [0.407, 10.044, 18.091], [0.318, 6.136, 21.69], [5.57, 4.722, 22.168], [5.566, 0.837, 23.655], [0.314, 7.379, 23.279], [9.223, 10.122, 20.043], [3.816, 7.38, 23.279], [1.989, 7.48, 19.74], [9.062, 8.523, 23.704], [5.604, 5.084, 20.036], [9.018, 3.656, 18.48], [2.127, 4.97, 20.026], [7.106, 6.353, 19.618], [0.316, 2.132, 23.273], [2.065, 6.08, 23.646], [3.82, 3.604, 21.881], [2.066, 0.833, 23.646], [0.314, 0.885, 21.69], [7.281, 9.353, 18.686], [7.502, 0.787, 19.543], [7.312, 7.379, 23.28], [0.469, 7.468, 17.697], [2.303, 3.816, 18.188], [2.065, 9.967, 22.174], [5.393, 8.965, 18.263], [3.828, 6.289, 19.544], [7.751, 5.212, 17.854], [9.138, 2.173, 19.863], [9.034, 7.41, 19.477], [6.46, 7.199, 17.569], [3.824, 0.885, 21.692], [2.066, 8.522, 23.702], [3.673, 1.077, 19.571], [8.526, 0.43, 17.554], [7.313, 0.885, 21.693], [0.318, 3.605, 21.879], [5.563, 8.526, 23.708], [2.07, 4.719, 22.168], [9.066, 6.082, 23.648], [5.568, 3.279, 23.694], [1.947, 2.233, 19.491], [4.687, 0.434, 14.463], [0.65, 8.948, 11.959], [2.057, 9.148, 13.883], [10.308, 5.499, 15.566], [0.736, 2.319, 14.159], [3.763, 7.615, 15.717], [3.884, 2.497, 10.299], [7.663, 7.349, 10.586], [3.013, 8.346, 11.96], [4.587, 2.277, 13.646], [9.147, 9.89, 8.969], [1.944, 3.86, 16.245], [8.852, 7.388, 16.557], [10.344, 1.303, 14.118], [6.374, 5.075, 12.983], [2.053, 10.241, 20.04], [1.422, 8.926, 15.063], [1.871, 8.81, 12.547], [5.214, 0.027, 15.628]]}, "structure_after_r2SCAN": {"cell_angstrom": [10.5, 10.5, 29.0], "elements": "O O Si O O O O O O Si Si O Si Si Si O O O Si O O O Si O O O Si Si O O Si O O O Si O Si O O Si O O O O O Si O Si O Si Si O O Si Si Si O O O O O Si O O O O Si Si O O O O Hf O O Hf Hf O O Hf O O O Hf O O O O O O O O O Hf O O O Hf Hf O O Hf O Hf O O Hf O Hf O Hf O O O Hf O Hf Hf O O O O O Hf Hf O Hf Hf Hf Hf O O O O O O Hf O O O O Hf O O O O O O O O In In O O In In O O B O O B B B", "tags": "01111011100000101111101111100001011011100010001001100011011011101101010121122121111122211211222211222111122221212111122222112112111111221122222211111111111111111111", "positions_angstrom": [[4.499, 5.243, 8.116], [1.977, 2.445, 9.673], [1.535, 5.33, 15.241], [4.747, 6.515, 14.572], [5.711, 8.901, 11.484], [5.368, 9.921, 7.946], [10.544, 2.541, 17.562], [8.231, 3.934, 11.523], [9.815, 8.027, 8.979], [0.792, 3.009, 8.767], [7.914, 2.068, 6.492], [8.447, 5.785, 8.626], [2.76, 0.124, 5.752], [0.438, 2.083, 5.982], [9.01, 6.826, 9.712], [2.792, 8.955, 5.339], [9.689, 1.222, 15.205], [10.184, 0.356, 10.409], [0.243, 7.373, 16.072], [6.168, 4.971, 10.249], [0.323, 8.736, 15.152], [0.823, 3.657, 5.597], [7.267, 8.933, 10.962], [5.558, 1.34, 9.864], [10.224, 0.735, 12.984], [5.728, 2.997, 11.991], [1.513, 3.461, 12.976], [3.788, 9.513, 8.14], [1.086, 4.467, 8.048], [6.609, 2.054, 5.487], [2.963, 7.455, 6.17], [7.313, 9.873, 9.642], [4.731, 3.863, 5.862], [3.632, 4.563, 10.494], [4.677, 5.479, 9.737], [4.02, 1.155, 5.334], [9.35, 1.934, 16.591], [7.259, 6.091, 15.278], [8.486, 9.475, 11.966], [8.201, 5.135, 7.169], [9.337, 1.757, 5.739], [6.716, 5.608, 6.6], [0.388, 3.754, 11.891], [8.079, 3.522, 7.197], [2.84, 0.066, 7.371], [6.01, 0.874, 8.362], [9.885, 5.827, 10.666], [5.057, 2.26, 6.02], [9.622, 5.495, 6.399], [9.707, 4.22, 10.896], [6.652, 4.292, 11.64], [3.342, 8.028, 7.647], [1.396, 0.926, 5.292], [5.08, 5.308, 6.587], [4.255, 8.451, 10.835], [5.975, 5.518, 14.446], [7.493, 1.018, 7.683], [4.513, 7.044, 10.109], [1.829, 4.884, 13.727], [1.676, 6.366, 6.186], [2.037, 6.857, 15.638], [7.713, 6.742, 16.651], [9.901, 3.287, 9.575], [4.261, 6.503, 5.789], [3.629, 9.508, 9.758], [8.309, 3.197, 16.559], [0.707, 5.04, 6.536], [10.0, 10.128, 11.835], [0.707, 1.94, 7.564], [2.906, 2.725, 12.557], [5.08, 1.998, 7.633], [3.938, 8.037, 17.823], [9.262, 5.122, 22.124], [3.875, 10.562, 18.124], [5.984, 1.273, 16.537], [4.01, 2.536, 23.229], [7.51, 2.537, 23.231], [4.308, 2.859, 18.102], [5.759, 6.485, 23.604], [2.264, 9.278, 18.262], [2.388, 9.445, 16.123], [5.636, 8.034, 19.795], [9.143, 5.354, 20.033], [9.349, 9.315, 18.114], [0.506, 9.259, 21.848], [9.263, 3.68, 23.653], [4.01, 9.258, 21.845], [5.589, 4.019, 15.148], [5.385, 9.553, 16.043], [4.014, 6.537, 21.646], [7.059, 2.944, 18.758], [0.483, 5.052, 18.268], [7.504, 9.257, 21.846], [9.255, 10.371, 22.131], [7.508, 6.538, 21.646], [9.256, 1.237, 23.603], [3.969, 5.455, 17.944], [0.487, 6.614, 19.528], [5.758, 10.375, 22.134], [7.515, 4.008, 21.837], [2.259, 3.678, 23.647], [0.469, 1.401, 19.469], [5.707, 0.49, 19.875], [6.044, 3.125, 17.06], [0.571, 10.394, 18.049], [0.511, 6.539, 21.644], [5.763, 5.125, 22.122], [5.759, 1.24, 23.61], [0.507, 7.782, 23.234], [9.405, 10.51, 20.002], [4.009, 7.783, 23.234], [2.173, 7.855, 19.696], [9.254, 8.926, 23.658], [5.803, 5.474, 19.992], [9.199, 4.025, 18.429], [2.328, 5.345, 19.977], [7.294, 6.744, 19.567], [0.509, 2.535, 23.228], [2.258, 6.483, 23.6], [4.013, 4.007, 21.836], [2.258, 1.236, 23.601], [0.506, 1.288, 21.644], [7.46, 9.711, 18.666], [7.68, 1.172, 19.498], [7.505, 7.782, 23.235], [0.649, 7.801, 17.652], [2.508, 4.184, 18.149], [2.258, 10.37, 22.129], [5.58, 9.347, 18.208], [4.019, 6.669, 19.489], [7.935, 5.584, 17.798], [9.331, 2.564, 19.823], [9.226, 7.794, 19.436], [6.636, 7.567, 17.519], [4.016, 1.288, 21.646], [2.258, 8.926, 23.656], [3.847, 1.446, 19.525], [8.683, 0.805, 17.545], [7.506, 1.288, 21.647], [0.511, 4.008, 21.834], [5.756, 8.929, 23.663], [2.262, 5.122, 22.122], [9.259, 6.485, 23.602], [5.761, 3.682, 23.649], [2.116, 2.6, 19.431], [4.748, 0.822, 14.535], [0.726, 9.031, 12.001], [2.237, 9.359, 13.829], [10.459, 5.831, 15.545], [0.788, 2.535, 14.126], [3.932, 7.967, 15.659], [3.925, 2.56, 10.261], [7.76, 7.428, 10.578], [3.073, 8.367, 11.945], [4.657, 2.627, 13.656], [9.196, 9.957, 8.937], [2.116, 4.2, 16.209], [9.018, 7.734, 16.508], [10.408, 1.506, 14.064], [6.437, 5.292, 12.93], [2.228, 10.621, 19.996], [1.597, 9.24, 15.022], [1.972, 8.918, 12.53], [5.345, 0.384, 15.648]]}, "run_times": ["melt and quench of 2 cells with the learned potential PET-MAD, 64 runs (164 atoms): 2,041 to 6,182 s each on 4 vCPUs (AMD EPYC, Intel Xeon).", "r²SCAN relaxation, 128 runs (164 atoms): 115 to 1,090 s each on 16 vCPUs (AMD EPYC, Intel Xeon).", "HSE06 single point, 4 runs (164 atoms): 442 to 849 s each on 16 vCPUs (AMD EPYC, Intel Xeon)."]}